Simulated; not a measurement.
{"property": "how strain changes a hop's barrier", "host": "β-Ga2O3", "formula": "Ga2O3", "defect": "an interstitial Sb", "symbol": "Sb_i", "method": "Plane-wave PAW DFT, in a supercell of 170 sites with one k-point away from Γ, Gaussian smearing of 0.01 eV and no symmetry, at 0 K and without vibrations, dispersion or spin–orbit coupling. The starts are the lowest form and the highest saddle of the lowest path for long-range travel that a search with elastic bands had found in r²SCAN, without strain and with an older build. r²SCAN relaxed the atoms to 0.005 eV/Å without strain, and to 0.01 at each strain of the series. The saddle, to twice those forces, came from a minimum-mode search that tested its curvature and order once but not its ends, and was mostly followed by relaxations across that mode and our own Newton steps along it. HSE06 and PBEsol each moved the atoms again, without strain. Each method has its own lattice and elastic constants, and its cutoff's middle is 570 eV in r²SCAN, 510 eV in HSE06 and 510 eV in PBEsol. Each relaxed cell was searched for lower electronic states. A strained one starts from the unstrained structure and magnetic order, so another form may come lower under strain. Dipoles come from the stress less the perfect supercell's, averaged over the defect's own symmetry. Charged formation energies have Kumagai and Oba's correction, with r²SCAN's static permittivity and its slope in the strain. Their dipoles take the band edge's own slope, in place of the program's estimated offset. A barrier is a plain difference of energies.", "known_error": "This kind missed its check against measurements. The main methods missed five measured migration volumes, all small, by 93% of their mean size on average. Only one was in a host with a gap, germanium, where r²SCAN has the right sign but over twice the size. No saddle's anisotropy was checked. A migration volume can depend on the supercell's size, mostly in oxides and Ge. In r²SCAN a larger supercell changed 13 of 77 migration volumes by over 10% and 0.5 Å³, with a median of 19% among those. Ten of them were among the 32 in oxides, and two among the five in Ge.", "definitions": "Strain and stress are positive in tension. The conventional cell's a lies along x and its b in the plane of x and y, and tensors are listed as xx, yy, zz, yz, xz and xy. The elastic dipole is minus the formation energy's slope in the strain, with the atoms' chemical potentials fixed. The relaxation volume is that energy's slope in the pressure, where 1 Å³ is 6.24 meV/GPa. It's the crystal's change of volume at a fixed number of sites. An atom's listed neighbours are only its nearest, and may leave out bonds that are over about a tenth longer. A charged defect's values depend on where its electrons go, and have the Fermi level tied to the valence band's top unless they name the conduction band. Where a strain splits either edge, dipoles and slopes take its mean. The barrier is the saddle's energy over the lowest form's, which needn't lie beside it, and leaves out the defect's formation. The migration dipole is the saddle's less the mean over the lowest form's orientations, and a positive migration volume means that pressure raises the barrier. Under biaxial strain the crystal is a film on the named plane with a free face, and under uniaxial stress a bar along the named direction with free sides, both by linear elasticity.", "notes": ["In its lowest form the added Sb has taken a site of Ga, and the lattice nearby has made room for the Ga that it ousted.", "Another form lay within 0.15 eV of the lowest, and could fall below it under strain.", "This charge needn't be the stable one at a given Fermi level.", "The series changes the barrier by more than the margin at which the search met another saddle on this path and another path's top. No such rival was strained, so at the larger strains this needn't be the barrier to travel.", "Without strain, one such path runs only along one line, or any equivalent one, and the search found none as low that spreads further.", "At a biaxial strain of -2% in r²SCAN, the saddle may have changed its form, as an atom moved 0.33 Å."], "host_crystal": {"space_group": "C2/m", "a_b_c_Å": {"r²SCAN": [12.256, 3.04, 5.809], "HSE06": [12.279, 3.042, 5.808], "PBEsol": [12.279, 3.047, 5.81]}, "β_in_r²SCAN_degrees": 103.8, "volume_per_atom_Å3": {"r²SCAN": 10.51, "HSE06": 10.53, "PBEsol": 10.56}, "bulk_modulus_GPa": {"r²SCAN": 181, "HSE06": 181, "PBEsol": 168}, "elastic_constants_in_r²SCAN_GPa": {"C11": 243, "C12": 126, "C13": 138, "C15": -20, "C22": 355, "C23": 84, "C25": 13, "C33": 355, "C35": 9, "C44": 55, "C46": 19, "C55": 74, "C66": 99}, "band_gap_eV": {"r²SCAN": 3.02, "HSE06": 4.19, "PBEsol": 2.23}, "gap_under_pressure_meV_per_GPa": {"r²SCAN": 45.0, "HSE06": 46.3, "PBEsol": 45.6}}, "lowest_form": {"charge": 3, "net_spin_μB": 0, "structure_in_r²SCAN": {"point_group_within_0.1_Å": "1", "in_words": "One Sb has 3 O at 2.05 to 2.10 Å and 2 O at 2.30 to 2.42 Å, and lies 0.23 Å from a site of Ga, which in the perfect crystal has 6 neighbours at a mean 2.00 Å. One Ga lies between the sites, with 4 O at 1.76 to 1.93 Å. One Ga lies between the sites, with 6 O at 1.85 to 2.14 Å, 1 Ga at 2.50 Å and 1 Ga at 2.67 Å. A site of Ga, which in the perfect crystal has 4 neighbours at a mean 1.84 Å, is empty, with 1 O at 1.28 Å, 2 O at 1.86 to 1.95 Å and 1 O at 2.11 Å from its middle. The host's other largest moves are O by 0.81 Å, Ga by 0.42 Å, Ga by 0.38 Å and O by 0.33 Å.", "nearest_atoms_Å": ["Sb 2.38 1.14 0.09", "Ga -1.87 -0.18 -0.79", "Ga 0.06 -0.51 1.02", "O -0.30 0.80 -0.26", "O -1.12 -0.48 -2.36", "O 0.51 -1.95 -0.04", "O -3.38 0.98 -0.88", "O -1.90 -0.55 1.10", "O 2.90 2.79 -0.99", "O 4.24 1.06 0.92", "O 2.90 -0.61 -0.97", "O -0.04 0.91 2.58", "O -0.10 -1.84 2.67", "O 2.08 -0.59 1.74", "O 2.21 2.72 1.75", "Ga 1.07 -0.48 3.31", "Ga -4.14 -0.50 0.51"]}, "Bader_charges_and_volumes_in_r²SCAN": "Sb +2.01 e and 14.6 Å³; Ga +1.94 e and 7.6 Å³; Ga +1.97 e and 6.9 Å³; the perfect host's Ga +1.99 e and 7.7 Å³; the perfect host's O -1.33 e and 12.4 Å³", "elastic_dipole_eV": {"r²SCAN": [20.3, 15.9, 37.6, -0.1, -0.8, 0.3], "HSE06": [21.0, 15.6, 37.4, -0.4, -0.1, 0.1], "PBEsol": [17.9, 14.4, 35.3, 0.1, -1.2, 0.2]}, "relaxation_volume_Å3": {"r²SCAN": 21.0, "HSE06": 21.2, "PBEsol": 20.4}, "relaxation_volume_with_the_Fermi_level_at_the_conduction_band_Å3": {"r²SCAN": 42.6, "HSE06": 43.4, "PBEsol": 42.3}}, "saddle": {"charge": 3, "net_spin_μB": 0, "structure_in_r²SCAN": {"point_group_within_0.1_Å": "1", "in_words": "One Sb lies between the sites, with 3 O at 1.97 to 2.07 Å and 3 Ga at 2.71 to 2.82 Å. One Ga lies between the sites, with 4 O at 1.80 to 1.94 Å and 1 Ga at 2.54 Å. A site of Ga, which in the perfect crystal has 4 neighbours at a mean 1.84 Å, is empty, with 3 O at 1.85 to 1.98 Å and 1 O at 2.14 Å from its middle. The host's other largest moves are Ga by 0.61 Å, Ga by 0.45 Å, O by 0.35 Å and O by 0.33 Å.", "nearest_atoms_Å": ["Sb 1.24 -0.80 -0.14", "Ga -1.20 0.47 0.45", "O -1.10 1.88 -0.67", "O 0.18 0.41 1.66", "O -1.16 -1.11 -0.62", "O -3.14 0.35 0.29", "O 1.55 0.32 -1.74", "O 3.17 -1.17 0.25", "O 1.32 -2.44 -1.40", "Ga -3.07 0.33 2.17", "Ga -0.60 -2.78 -0.07", "Ga 3.53 0.47 -1.18"]}, "Bader_charges_and_volumes_in_r²SCAN": "Sb +1.98 e and 14.1 Å³; Ga +1.93 e and 7.2 Å³", "elastic_dipole_eV": {"r²SCAN": [38.3, 26.1, 36.6, -0.1, -6.6, 0.7], "HSE06": [39.0, 27.3, 36.2, 0.1, -6.5, 0.5], "PBEsol": [34.2, 23.6, 33.5, -0.2, -5.2, 0.4]}, "relaxation_volume_Å3": {"r²SCAN": 30.2, "HSE06": 30.8, "PBEsol": 29.4}, "relaxation_volume_with_the_Fermi_level_at_the_conduction_band_Å3": {"r²SCAN": 51.9, "HSE06": 53.0, "PBEsol": 51.3}}, "hop": {"largest_moves_between_its_ends": "Sb by (0.5, 1.3, 0.3) Å, Ga by (1.1, 0.2, -0.7) Å and Ga by (0.5, -0.1, -0.8) Å", "barrier_eV": {"r²SCAN": 0.98, "HSE06": 0.83, "PBEsol": 0.85}, "migration_dipole_eV": {"r²SCAN": [18.0, 10.2, -1.0, -0.1, -5.8, 0.7], "HSE06": [18.1, 11.8, -1.0, 0.1, -6.4, 0.5], "PBEsol": [16.4, 9.2, -1.7, -0.2, -4.0, 0.4]}, "migration_volume_Å3": {"r²SCAN": 9.3, "HSE06": 9.6, "PBEsol": 9.0}, "slopes_of_the_barrier": {"meV_per_%_of_biaxial_strain": {"(0 0 1)": {"r²SCAN": -280, "HSE06": -296, "PBEsol": -260}}, "meV_per_%_of_strain_under_uniaxial_stress": {"[1 0 0]": {"r²SCAN": -133, "HSE06": -128, "PBEsol": -129}}}, "classical_rates_with_an_assumed_prefactor_of_1e13_per_s": {"at_400_°C": {"log10_of_hops_per_s": {"r²SCAN": 5.6, "HSE06": 6.8, "PBEsol": 6.7}, "factor_at_1_GPa_of_pressure": {"r²SCAN": 0.37, "HSE06": 0.36, "PBEsol": 0.38}, "range_of_the_methods_in_decades": 1.1}, "at_1000_°C": {"log10_of_hops_per_s": {"r²SCAN": 9.1, "HSE06": 9.7, "PBEsol": 9.6}, "factor_at_1_GPa_of_pressure": {"r²SCAN": 0.59, "HSE06": 0.58, "PBEsol": 0.6}, "range_of_the_methods_in_decades": 0.6}}}, "agreement_of_the_methods": "Each of the defect's volumes and slopes has 3 methods. Of the 7 that aren't close to zero, they agree on every sign, and their range is a median 4% of the largest size.", "series_in_r²SCAN": {"hydrostatic_pressure": {"volume_change_%": [-1.5, 0.0, 1.5], "pressure_GPa": [2.8, 0.0, -2.63], "lowest_form": {"mean_distance_from_Sb_to_its_3_nearest_O_Å": [2.064, 2.066, 2.069]}, "saddle": {"mean_distance_from_Sb_to_its_3_nearest_O_Å": [2.016, 2.012, 2.009]}, "barrier_eV": [1.142, 0.984, 0.827]}, "biaxial_strain_on_(0 0 1)": {"strain_%": [-2.0, -1.0, 0.0, 1.0, 2.0], "stress_GPa": [-6.97, -3.54, 0.0, 3.55, 7.05], "volume_change_per_unit_strain": 1.37, "lowest_form": {"mean_distance_from_Sb_to_its_3_nearest_O_Å": [2.062, 2.063, 2.066, 2.071, 2.078]}, "saddle": {"mean_distance_from_Sb_to_its_3_nearest_O_Å": [2.025, 2.016, 2.012, 2.01, 2.009]}, "barrier_eV": [1.465, 1.251, 0.984, 0.698, 0.418]}, "uniaxial_stress_along_[1 0 0]": {"strain_%": [-1.0, 0.0, 1.0], "stress_GPa": [-1.54, 0.0, 1.56], "volume_change_per_unit_strain": 0.38, "lowest_form": {"mean_distance_from_Sb_to_its_3_nearest_O_Å": [2.068, 2.066, 2.065]}, "saddle": {"mean_distance_from_Sb_to_its_3_nearest_O_Å": [2.012, 2.012, 2.014]}, "barrier_eV": [1.117, 0.984, 0.852]}}, "run_times": ["r²SCAN relaxation and search for lower states of the perfect supercell, in the DFT code (170 atoms): 139 s on 8 vCPUs (AMD EPYC).", "r²SCAN relaxation and search for lower states, in the DFT code (171 atoms): 209 s on 8 vCPUs (AMD EPYC).", "r²SCAN relaxations and searches for lower states under strain of the perfect supercell, in the DFT code, 3 runs (170 atoms): 254 to 506 s each on 8 vCPUs (AMD EPYC).", "r²SCAN relaxations and searches for lower states under strain, in the DFT code (171 atoms): 2,033 s on 8 vCPUs (Intel Xeon).", "r²SCAN saddle search and search for lower states, in the DFT code (171 atoms): 1,504 s on 8 vCPUs (Intel Xeon).", "r²SCAN saddle searches and searches for lower states under strain, in the DFT code (171 atoms): 1,704 s on 8 vCPUs (AMD EPYC).", "HSE06 relaxation and search for lower states of the perfect supercell, in the DFT code (170 atoms): 29 s on one H200.", "HSE06 relaxation and search for lower states, in the DFT code (171 atoms): 1,958 s on 16 vCPUs (AMD EPYC 9755).", "HSE06 saddle search and search for lower states, in the DFT code (171 atoms): 1,514 s on 16 vCPUs (AMD EPYC).", "PBEsol relaxation and search for lower states of the perfect supercell, in the DFT code (170 atoms): 99 s on 8 vCPUs (AMD EPYC).", "PBEsol relaxation and search for lower states, in the DFT code (171 atoms): 138 s on 8 vCPUs (AMD EPYC).", "PBEsol saddle search and search for lower states, in the DFT code (171 atoms): 160 s on 8 vCPUs (AMD EPYC)."]}